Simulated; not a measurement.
{"formula": "Tl2PdBr3Cl", "space_group": "Amm2", "property": "band gap", "method": {"name": "HSE06, without phonons or spin–orbit coupling, but for the values that name the coupling", "program": "dft", "known_error": "We have no test on such crystals, and in our tests on nine compounds of Pd, Pt or Ir without moments, none an oxide, fluoride or chloride, HSE06 missed the measured gap by 0.3 eV on average, either way."}, "notes": ["HSE06's band edges were sought on its k-mesh, at points where the ground state's bands lie at or near their edges, and where its own levels pointed to a narrower gap. So a place that symmetry doesn't fix is usually taken from those bands, and is only rough.", "The change that spin–orbit coupling makes to the gap is from HSE06 made self-consistent with it.", "In our tests on five halides of Tl or Pb, HSE06's gap with the coupling was 0.4 to 1.0 eV narrower than the measured one.", "Coordinates of k are in the reciprocal axes of the conventional cell."], "values": {"band_gap_eV": 1.51, "gap_type": "indirect", "valence_top_at": "Γ", "conduction_bottom_at": "zone-boundary point k = (0, 0, 1)", "least_direct_gap_eV": 2.18, "least_direct_gap_at": "near k = (0.16, 0, 1)", "band_gap_with_spin_orbit_eV": 1.48, "least_direct_gap_with_spin_orbit_eV": 2.1}, "structure": {"cell": {"a": 4.228, "b": 10.113, "c": 10.563}, "sites": [["Tl", "4d", 0, 0.2413, 0], ["Pd", "2b", 0.5, 0, 0.2501], ["Br", "2b", 0.5, 0, 0.4808], ["Br", "4e", 0.5, 0.2428, 0.2498], ["Cl", "2b", 0.5, 0, 0.0296]], "relaxed_in": "r²SCAN+rVV10", "starting_structure": "a calculated one from the Open Quantum Materials Database"}, "ground_state": {"method": "r²SCAN+rVV10", "program": "dft", "energy_above_hull_meV_per_atom": 11, "band_gap_eV": 0.7, "band_gap_with_spin_orbit_eV": 0.66, "magnetic_order": "none"}, "run_times": {"this_property": ["HSE06 single point with band energies, 2 runs (7 atoms, bands at 1 k-point): 8 s (16 k-points) and 18 s (64 k-points) on 16 vCPUs (Intel Xeon).", "HSE06+SOC single point with band energies (7 atoms, 16 k-points, bands at 1 k-point): 94 s on 16 vCPUs (Intel Xeon).", "Together these used 32 vCPU-minutes."]}}